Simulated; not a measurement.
{"formula": "SrAl4", "space_group": "I4/mmm", "property": "core-level binding energy in X-ray photoemission", "of": {"line": "Sr 3d5/2"}, "method": {"name": "HSE06 without the valence electrons' spin–orbit coupling, with a core electron lifted to the Fermi level on one atom in a supercell of 40 atoms, and the valence electrons relaxed (ΔSCF)", "program": "dft", "known_error": "In our tests without moments, this calculation in HSE06 put 15 measured lines of elements past Ti too low by 0.4 to 2.8 eV, so only differences between one element's crystals should be set against measurements."}, "notes": ["The energies are the calculation's own, with no measured line to set their scale. In the supercell, the DFT code's search for a lower state of the electrons was off. Satellites, vibrations and surfaces are left out."], "structure": {"cell": {"a": 4.455, "c": 11.208}, "sites": [["Sr", "2a", 0, 0, 0], ["Al", "4d", 0, 0.5, 0.25], ["Al", "4e", 0, 0, 0.3833]], "relaxed_in": "r²SCAN", "starting_structure": "a calculated one from the Materials Project"}, "values": {"binding_energy_from_the_fermi_level_eV": 132.35, "counted_from": "the Fermi level"}, "ground_state": {"method": "r²SCAN", "program": "dft", "energy_above_hull_meV_per_atom": 0, "magnetic_order": "none"}, "notes_on_the_results": {"notes": ["The same calculation in plain r²SCAN gives 133.73 eV. Part of that difference is the core's own, and alike in all of the element's crystals."]}, "run_times": {"this_property": ["HSE06 single point (5 atoms, 256 k-points): 35 s on 16 vCPUs (AMD EPYC).", "HSE06 ΔSCF core-level binding energy from a ground state and a spin-polarised core-hole run (40 atoms, 32 k-points): 6.9 min on 32 vCPUs (AMD EPYC).", "r²SCAN single point (5 atoms, 256 k-points): 5 s on 4 vCPUs (AMD EPYC).", "r²SCAN ΔSCF core-level binding energy from a ground state and a spin-polarised core-hole run (40 atoms, 32 k-points): 27 s on 16 vCPUs (AMD EPYC).", "Together these used 4.0 vCPU-hours."]}}